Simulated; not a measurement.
{"formula": "Cs8Br4Cl3", "space_group": "C2/m", "property": "effective masses", "method": {"name": "r²SCAN+rVV10 without spin–orbit coupling or phonons, as the bare bands' conductivity masses, averaged over each edge's carriers at 300 K", "program": "The DFT code and BoltzTraP2 26.3.1", "known_error": "We have no test on magnets, whose masses depend strongly on the functional."}, "notes": ["A carrier's mass is the harmonic mean over directions.", "The distance to the next band is the least at one k-point, among the states within 0.1 eV of the edge.", "The moments are held in their order, which a real crystal may have lost at 300 K. Another order, even of nearly the same energy, can halve or double a heavy mass.", "The remaining notes are on the crystal's structure and ground state.", "r²SCAN+rVV10 can choose the wrong magnetic order, or give one to a crystal that really has none."], "values": {"electron_mass_mₑ": 0.94, "electron_masses_by_direction_mₑ": {"along b": 0.64, "along a": 0.64, "normal to the ab plane": 16}, "electron_density_of_states_mass_mₑ": 1.1, "effective_density_of_conduction_states_at_300_K_per_cm3": 2.8e+19, "distance_to_the_next_conduction_band_of_its_spin_eV": 0.47, "hole_mass_mₑ": 2.5, "hole_masses_by_direction_mₑ": {"normal to the ab plane": 2.4, "along b": 2.6, "along a": 2.6}, "hole_density_of_states_mass_mₑ": 3.4, "effective_density_of_valence_states_at_300_K_per_cm3": 1.5e+20, "distance_to_the_next_valence_band_of_its_spin_eV": "over 3"}, "structure": {"cell": {"a": 14.216, "b": 14.216, "c": 10.061, "beta": 135.04}, "sites": [["Cs", "4g", 0, 0.2541, 0], ["Cs", "4h", 0, 0.2481, 0.5], ["Cs", "4i", 0.2522, 0, 0.5081], ["Cs", "4i", 0.2525, 0, 0.9962], ["Br", "2a", 0, 0, 0], ["Br", "2d", 0, 0.5, 0.5], ["Br", "4e", 0.25, 0.25, 0], ["Cl", "2b", 0, 0.5, 0], ["Cl", "4f", 0.25, 0.25, 0.5]], "relaxed_in": "r²SCAN+rVV10", "starting_structure": "a calculated one from the Alexandria database"}, "ground_state": {"method": "r²SCAN+rVV10", "program": "dft", "energy_above_hull_meV_per_atom": 56, "magnetic_order": "antiferromagnetic"}, "notes_on_the_results": {"notes": ["Holes: 2.38 mₑ normal to the ab plane, 2.62 along b and 2.65 along a, with a harmonic mean of 2.54. Their density-of-states mass, with all bands and valleys, is 3.36 mₑ. At the edge's own wavevector, the next band of its spin lies 4.43 eV lower. Among the states within 0.1 eV of the edge, that vertical distance falls to about 4.26 eV.", "The magnetic cell is twice as large as the crystal's primitive cell. That folds the bands, so the next band can be the same one, brought from another wavevector.", "The remaining notes are on the crystal's structure and ground state.", "Each spin is spread over several atoms or lies between them. The spin density's absolute value adds up to 0.97 μB per formula unit, and the moments within atomic spheres, without their signs, to 0.12. The state that counts as parallel spins has a net moment of 1.00 μB per formula unit."]}, "run_times": {"this_property": ["r²SCAN+rVV10 single point with band energies, 6 runs (30 atoms, 30 k-points, spin-polarised): from 36 s (bands at 5 k-points) to 17 min (bands at 256 k-points) on 16 vCPUs (Intel Xeon), summing to 43 min.", "BoltzTraP2, band interpolation and Boltzmann transport (30 atoms, 4 bands, 339 irreducible k-points): 4 s on 4 vCPUs (AMD EPYC).", "Together these used 12 vCPU-hours."]}}